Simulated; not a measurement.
{"formula": "Ca3Al2Si3O12", "space_group": "Ia-3d", "property": "infrared spectrum", "method": {"name": "r²SCAN, from the harmonic vibrations at Γ and the Born charges", "program": "dft", "known_error": "In our tests of r²SCAN on 200 measured infrared and Raman lines of 41 crystals, half of the frequencies were within 1.6% and nine in ten within 7%, soft ones worst, but no intensity was compared with a measurement."}, "notes": ["By symmetry, the optical modes are 3A1g + 8Eg + 14T2g, seen in Raman spectra alone; 17T1u, seen in infrared spectra alone; and 5A1u + 5A2g + 5A2u + 10Eu + 14T1g + 16T2u, seen in neither.", "Only a few kinds of bond are examined in naming a mode's motion, so it may also stretch others.", "The lines are at their harmonic, transverse frequencies. Stability away from Γ wasn't calculated. Intensities are areas, averaged over directions and for a mole of the formula as it's written. A relative one has the largest as 100, and is null where symmetry forbids the line. Only the main shares of the kinetic energy are given.", "The remaining notes are on the crystal's structure and ground state.", "The gap in r²SCAN is typically 20 to 30% too narrow, by our tests."], "caution": "Some of these results are doubtful; see the notes after them.", "structure": {"cell": {"a": 11.846}, "sites": [["Ca", "24c", 0.125, 0, 0.25], ["Al", "16a", 0, 0, 0], ["Si", "24d", 0.375, 0, 0.25], ["O", "96h", 0.0383, 0.0451, 0.6512]], "relaxed_in": "r²SCAN", "starting_structure": "a measured one from the Crystallography Open Database"}, "values": {"infrared_active_lines": 17, "strongest_line_cm-1": 438, "its_intensity_km_per_mol": 4489, "total_intensity_km_per_mol": 15043, "highest_polar_longitudinal_frequency_cm-1": 1001, "lines": [{"frequency_cm-1": 153, "symmetry": "T1u", "relative_intensity": 1, "raman_active": false, "kinetic_energy": "Ca 73%, O 16%"}, {"frequency_cm-1": 158, "symmetry": "T2u", "relative_intensity": null, "raman_active": false, "kinetic_energy": "Ca 72%"}, {"frequency_cm-1": 179, "symmetry": "T2g", "relative_intensity": null, "raman_active": true, "kinetic_energy": "Ca 87%"}, {"frequency_cm-1": 181, "symmetry": "Eg", "relative_intensity": null, "raman_active": true, "kinetic_energy": "Ca 39%, O 39%, Si 21%", "motion": "shifts SiO₄ groups"}, {"frequency_cm-1": 183, "symmetry": "T1u", "relative_intensity": 5, "raman_active": false, "kinetic_energy": "O 41%, Ca 28%, Si 16%"}, {"frequency_cm-1": 184, "symmetry": "T1g", "relative_intensity": null, "raman_active": false, "kinetic_energy": "Ca 87%"}, {"frequency_cm-1": 191, "symmetry": "T1g", "relative_intensity": null, "raman_active": false, "kinetic_energy": "Ca 80%"}, {"frequency_cm-1": 192, "symmetry": "T2u", "relative_intensity": null, "raman_active": false, "kinetic_energy": "Ca 43%, O 30%, Al 21%"}, {"frequency_cm-1": 193, "symmetry": "A2u", "relative_intensity": null, "raman_active": false, "kinetic_energy": "O 69%, Al 17%", "motion": "turns SiO₄ groups"}, {"frequency_cm-1": 202, "symmetry": "A2g", "relative_intensity": null, "raman_active": false, "kinetic_energy": "Ca 46%, O 36%, Si 17%"}, {"frequency_cm-1": 204, "symmetry": "T1u", "relative_intensity": 2, "raman_active": false, "kinetic_energy": "Ca 48%, O 28%, Si 20%"}, {"frequency_cm-1": 233, "symmetry": "T1g", "relative_intensity": null, "raman_active": false, "kinetic_energy": "O 52%, Si 28%, Ca 21%", "motion": "shifts SiO₄ groups"}, {"frequency_cm-1": 234, "symmetry": "Eu", "relative_intensity": null, "raman_active": false, "kinetic_energy": "O 44%, Al 27%, Si 21%"}, {"frequency_cm-1": 239, "symmetry": "T2g", "relative_intensity": null, "raman_active": true, "kinetic_energy": "O 62%, Si 23%", "motion": "shifts SiO₄ groups"}, {"frequency_cm-1": 239, "symmetry": "T1u", "relative_intensity": 8, "raman_active": false, "kinetic_energy": "O 35%, Ca 34%, Si 23%"}, {"frequency_cm-1": 244, "symmetry": "T2g", "relative_intensity": null, "raman_active": true, "kinetic_energy": "O 48%, Ca 44%"}, {"frequency_cm-1": 250, "symmetry": "T2u", "relative_intensity": null, "raman_active": false, "kinetic_energy": "Ca 40%, O 29%, Si 20%"}, {"frequency_cm-1": 277, "symmetry": "T2g", "relative_intensity": null, "raman_active": true, "kinetic_energy": "Ca 39%, O 38%, Si 23%"}, {"frequency_cm-1": 290, "symmetry": "T1g", "relative_intensity": null, "raman_active": false, "kinetic_energy": "O 60%, Si 36%", "motion": "shifts SiO₄ groups"}, {"frequency_cm-1": 294, "symmetry": "A2u", "relative_intensity": null, "raman_active": false, "kinetic_energy": "Ca 65%, O 34%"}, {"frequency_cm-1": 298, "symmetry": "Eu", "relative_intensity": null, "raman_active": false, "kinetic_energy": "Ca 64%, O 16%"}, {"frequency_cm-1": 299, "symmetry": "T1u", "relative_intensity": 2, "raman_active": false, "kinetic_energy": "O 52%, Ca 25%, Al 18%"}, {"frequency_cm-1": 299, "symmetry": "T2u", "relative_intensity": null, "raman_active": false, "kinetic_energy": "Si 42%, O 38%", "motion": "shifts SiO₄ groups"}, {"frequency_cm-1": 300, "symmetry": "T1g", "relative_intensity": null, "raman_active": false, "kinetic_energy": "O 72%, Ca 26%", "motion": "turns SiO₄ groups"}, {"frequency_cm-1": 302, "symmetry": "A1u", "relative_intensity": null, "raman_active": false, "kinetic_energy": "O 52%, Al 41%"}, {"frequency_cm-1": 313, "symmetry": "T2u", "relative_intensity": null, "raman_active": false, "kinetic_energy": "O 72%", "motion": "turns SiO₄ groups"}, {"frequency_cm-1": 319, "symmetry": "Eg", "relative_intensity": null, "raman_active": true, "kinetic_energy": "O 94%", "motion": "turns SiO₄ groups"}, {"frequency_cm-1": 330, "symmetry": "T1g", "relative_intensity": null, "raman_active": false, "kinetic_energy": "Ca 60%, O 40%"}, {"frequency_cm-1": 330, "symmetry": "Eu", "relative_intensity": null, "raman_active": false, "kinetic_energy": "O 58%, Al 39%"}, {"frequency_cm-1": 330, "symmetry": "T2g", "relative_intensity": null, "raman_active": true, "kinetic_energy": "O 84%"}, {"frequency_cm-1": 333, "symmetry": "T2u", "relative_intensity": null, "raman_active": false, "kinetic_energy": "Al 53%, O 42%"}, {"frequency_cm-1": 350, "symmetry": "T2g", "relative_intensity": null, "raman_active": true, "kinetic_energy": "O 60%, Si 40%", "motion": "shifts SiO₄ groups"}, {"frequency_cm-1": 352, "symmetry": "T2u", "relative_intensity": null, "raman_active": false, "kinetic_energy": "O 69%", "motion": "turns SiO₄ groups"}, {"frequency_cm-1": 354, "symmetry": "T1u", "relative_intensity": 2, "raman_active": false, "kinetic_energy": "Al 36%, O 28%, Ca 25%"}, {"frequency_cm-1": 368, "symmetry": "Eg", "relative_intensity": null, "raman_active": true, "kinetic_energy": "O 81%, Ca 17%", "motion": "bends SiO₄ groups"}, {"frequency_cm-1": 374, "symmetry": "A1g", "relative_intensity": null, "raman_active": true, "kinetic_energy": "O 100%", "motion": "turns SiO₄ groups"}, {"frequency_cm-1": 376, "symmetry": "A2g", "relative_intensity": null, "raman_active": false, "kinetic_energy": "O 57%, Ca 40%"}, {"frequency_cm-1": 381, "symmetry": "A1u", "relative_intensity": null, "raman_active": false, "kinetic_energy": "O 48%, Si 36%, Al 15%", "motion": "shifts SiO₄ groups"}, {"frequency_cm-1": 384, "symmetry": "T1g", "relative_intensity": null, "raman_active": false, "kinetic_energy": "O 91%", "motion": "turns SiO₄ groups"}, {"frequency_cm-1": 386, "symmetry": "T2g", "relative_intensity": null, "raman_active": true, "kinetic_energy": "O 85%", "motion": "turns SiO₄ groups"}, {"frequency_cm-1": 390, "symmetry": "T1u", "relative_intensity": 50, "raman_active": false, "kinetic_energy": "O 50%, Al 40%"}, {"frequency_cm-1": 393, "symmetry": "Eu", "relative_intensity": null, "raman_active": false, "kinetic_energy": "O 77%", "motion": "bends SiO₄ groups"}, {"frequency_cm-1": 399, "symmetry": "T1u", "relative_intensity": 1, "raman_active": false, "kinetic_energy": "O 85%", "motion": "turns SiO₄ groups"}, {"frequency_cm-1": 403, "symmetry": "T2u", "relative_intensity": null, "raman_active": false, "kinetic_energy": "O 73%, Al 20%", "motion": "turns SiO₄ groups"}, {"frequency_cm-1": 410, "symmetry": "T1g", "relative_intensity": null, "raman_active": false, "kinetic_energy": "O 91%", "motion": "turns SiO₄ groups"}, {"frequency_cm-1": 414, "symmetry": "Eg", "relative_intensity": null, "raman_active": true, "kinetic_energy": "O 59%, Ca 36%"}, {"frequency_cm-1": 419, "symmetry": "T1u", "relative_intensity": 0, "raman_active": false, "kinetic_energy": "Al 45%, O 36%"}, {"frequency_cm-1": 422, "symmetry": "Eu", "relative_intensity": null, "raman_active": false, "kinetic_energy": "Al 52%, O 45%"}, {"frequency_cm-1": 438, "symmetry": "T1u", "relative_intensity": 100, "raman_active": false, "kinetic_energy": "Al 48%, O 33%, Ca 17%", "motion": "stretches Al–O"}, {"frequency_cm-1": 440, "symmetry": "T2u", "relative_intensity": null, "raman_active": false, "kinetic_energy": "O 58%, Al 35%", "motion": "stretches Al–O"}, {"frequency_cm-1": 442, "symmetry": "A2u", "relative_intensity": null, "raman_active": false, "kinetic_energy": "O 58%, Ca 22%, Al 20%"}, {"frequency_cm-1": 442, "symmetry": "A2g", "relative_intensity": null, "raman_active": false, "kinetic_energy": "O 75%", "motion": "bends SiO₄ groups"}, {"frequency_cm-1": 457, "symmetry": "Eu", "relative_intensity": null, "raman_active": false, "kinetic_energy": "O 63%, Al 35%", "motion": "stretches Al–O"}, {"frequency_cm-1": 466, "symmetry": "A1u", "relative_intensity": null, "raman_active": false, "kinetic_energy": "O 68%, Al 26%", "motion": "bends SiO₄ groups"}, {"frequency_cm-1": 467, "symmetry": "T2u", "relative_intensity": null, "raman_active": false, "kinetic_energy": "Al 60%, O 33%", "motion": "stretches Al–O"}, {"frequency_cm-1": 467, "symmetry": "T1g", "relative_intensity": null, "raman_active": false, "kinetic_energy": "O 81%", "motion": "bends SiO₄ groups"}, {"frequency_cm-1": 470, "symmetry": "T1u", "relative_intensity": 5, "raman_active": false, "kinetic_energy": "O 88%"}, {"frequency_cm-1": 477, "symmetry": "T2g", "relative_intensity": null, "raman_active": true, "kinetic_energy": "O 88%", "motion": "bends SiO₄ groups"}, {"frequency_cm-1": 488, "symmetry": "A2u", "relative_intensity": null, "raman_active": false, "kinetic_energy": "Al 60%, O 40%", "motion": "stretches Al–O"}, {"frequency_cm-1": 495, "symmetry": "T1g", "relative_intensity": null, "raman_active": false, "kinetic_energy": "O 79%, Si 20%", "motion": "bends SiO₄ groups"}, {"frequency_cm-1": 507, "symmetry": "T1u", "relative_intensity": 0, "raman_active": false, "kinetic_energy": "O 64%, Si 22%", "motion": "bends SiO₄ groups"}, {"frequency_cm-1": 510, "symmetry": "T2g", "relative_intensity": null, "raman_active": true, "kinetic_energy": "O 83%, Si 17%", "motion": "bends SiO₄ groups"}, {"frequency_cm-1": 519, "symmetry": "T2u", "relative_intensity": null, "raman_active": false, "kinetic_energy": "O 84%", "motion": "bends SiO₄ groups"}, {"frequency_cm-1": 528, "symmetry": "Eg", "relative_intensity": null, "raman_active": true, "kinetic_energy": "O 99%", "motion": "bends SiO₄ groups"}, {"frequency_cm-1": 542, "symmetry": "T1u", "relative_intensity": 6, "raman_active": false, "kinetic_energy": "O 61%, Al 25%", "motion": "bends SiO₄ groups"}, {"frequency_cm-1": 551, "symmetry": "A1g", "relative_intensity": null, "raman_active": true, "kinetic_energy": "O 100%", "motion": "bends SiO₄ groups"}, {"frequency_cm-1": 554, "symmetry": "Eu", "relative_intensity": null, "raman_active": false, "kinetic_energy": "O 81%", "motion": "bends SiO₄ groups"}, {"frequency_cm-1": 565, "symmetry": "T1g", "relative_intensity": null, "raman_active": false, "kinetic_energy": "O 90%", "motion": "bends SiO₄ groups"}, {"frequency_cm-1": 572, "symmetry": "A2g", "relative_intensity": null, "raman_active": false, "kinetic_energy": "O 69%, Si 31%", "motion": "bends SiO₄ groups"}, {"frequency_cm-1": 573, "symmetry": "T2g", "relative_intensity": null, "raman_active": true, "kinetic_energy": "O 92%", "motion": "bends SiO₄ groups"}, {"frequency_cm-1": 588, "symmetry": "Eg", "relative_intensity": null, "raman_active": true, "kinetic_energy": "O 77%, Si 22%", "motion": "bends SiO₄ groups"}, {"frequency_cm-1": 592, "symmetry": "T2u", "relative_intensity": null, "raman_active": false, "kinetic_energy": "O 80%", "motion": "bends SiO₄ groups"}, {"frequency_cm-1": 608, "symmetry": "T2u", "relative_intensity": null, "raman_active": false, "kinetic_energy": "O 69%, Al 20%", "motion": "bends SiO₄ groups"}, {"frequency_cm-1": 616, "symmetry": "T1u", "relative_intensity": 3, "raman_active": false, "kinetic_energy": "O 69%, Si 20%", "motion": "bends SiO₄ groups"}, {"frequency_cm-1": 628, "symmetry": "T2g", "relative_intensity": null, "raman_active": true, "kinetic_energy": "O 82%, Si 17%", "motion": "bends SiO₄ groups"}, {"frequency_cm-1": 636, "symmetry": "Eu", "relative_intensity": null, "raman_active": false, "kinetic_energy": "O 70%", "motion": "bends SiO₄ groups"}, {"frequency_cm-1": 657, "symmetry": "A1u", "relative_intensity": null, "raman_active": false, "kinetic_energy": "O 77%, Al 16%", "motion": "bends SiO₄ groups"}, {"frequency_cm-1": 817, "symmetry": "T1g", "relative_intensity": null, "raman_active": false, "kinetic_energy": "O 61%, Si 39%", "motion": "stretches Si–O antisymmetrically"}, {"frequency_cm-1": 829, "symmetry": "Eg", "relative_intensity": null, "raman_active": true, "kinetic_energy": "O 100%", "motion": "stretches Si–O symmetrically"}, {"frequency_cm-1": 831, "symmetry": "T2g", "relative_intensity": null, "raman_active": true, "kinetic_energy": "O 55%, Si 45%", "motion": "stretches Si–O antisymmetrically"}, {"frequency_cm-1": 836, "symmetry": "T2u", "relative_intensity": null, "raman_active": false, "kinetic_energy": "O 80%, Si 18%", "motion": "stretches Si–O"}, {"frequency_cm-1": 843, "symmetry": "T1u", "relative_intensity": 88, "raman_active": false, "kinetic_energy": "O 58%, Si 42%", "motion": "stretches Si–O antisymmetrically"}, {"frequency_cm-1": 845, "symmetry": "T1g", "relative_intensity": null, "raman_active": false, "kinetic_energy": "O 94%", "motion": "stretches Si–O"}, {"frequency_cm-1": 854, "symmetry": "T2g", "relative_intensity": null, "raman_active": true, "kinetic_energy": "O 55%, Si 45%", "motion": "stretches Si–O antisymmetrically"}, {"frequency_cm-1": 855, "symmetry": "A2u", "relative_intensity": null, "raman_active": false, "kinetic_energy": "O 99%", "motion": "stretches Si–O symmetrically"}, {"frequency_cm-1": 861, "symmetry": "T1u", "relative_intensity": 22, "raman_active": false, "kinetic_energy": "O 59%, Si 40%", "motion": "stretches Si–O antisymmetrically"}, {"frequency_cm-1": 864, "symmetry": "Eu", "relative_intensity": null, "raman_active": false, "kinetic_energy": "O 93%", "motion": "stretches Si–O symmetrically"}, {"frequency_cm-1": 878, "symmetry": "A1g", "relative_intensity": null, "raman_active": true, "kinetic_energy": "O 100%", "motion": "stretches Si–O symmetrically"}, {"frequency_cm-1": 878, "symmetry": "T2u", "relative_intensity": null, "raman_active": false, "kinetic_energy": "O 64%, Si 32%", "motion": "stretches Si–O"}, {"frequency_cm-1": 884, "symmetry": "Eg", "relative_intensity": null, "raman_active": true, "kinetic_energy": "O 51%, Si 48%", "motion": "stretches Si–O antisymmetrically"}, {"frequency_cm-1": 892, "symmetry": "Eu", "relative_intensity": null, "raman_active": false, "kinetic_energy": "O 53%, Si 47%", "motion": "stretches Si–O antisymmetrically"}, {"frequency_cm-1": 897, "symmetry": "T2u", "relative_intensity": null, "raman_active": false, "kinetic_energy": "O 65%, Si 34%", "motion": "stretches Si–O antisymmetrically"}, {"frequency_cm-1": 911, "symmetry": "T1u", "relative_intensity": 40, "raman_active": false, "kinetic_energy": "O 56%, Si 43%", "motion": "stretches Si–O antisymmetrically"}, {"frequency_cm-1": 931, "symmetry": "T1g", "relative_intensity": null, "raman_active": false, "kinetic_energy": "O 65%, Si 34%", "motion": "stretches Si–O antisymmetrically"}, {"frequency_cm-1": 979, "symmetry": "A2g", "relative_intensity": null, "raman_active": false, "kinetic_energy": "O 63%, Si 37%", "motion": "stretches Si–O antisymmetrically"}, {"frequency_cm-1": 985, "symmetry": "A1u", "relative_intensity": null, "raman_active": false, "kinetic_energy": "O 54%, Si 44%", "motion": "stretches Si–O antisymmetrically"}, {"frequency_cm-1": 1008, "symmetry": "T2g", "relative_intensity": null, "raman_active": true, "kinetic_energy": "O 60%, Si 39%", "motion": "stretches Si–O antisymmetrically"}]}, "ground_state": {"method": "r²SCAN", "program": "dft", "energy_above_hull_meV_per_atom": 0, "magnetic_order": "none"}, "notes_on_the_results": {"notes": ["The second strongest line, at 843 cm⁻¹, is 88% as strong as the strongest, so a small error could make them change places.", "The Born charges, as means over directions and each element's atoms, are 2.39 for Ca, 3.19 for Al, 3.17 for Si and −1.92 for O. A line's dipole needn't follow from the mean Born charges, since their principal values run from −2.47 to −1.59 for O. A flat surface's strongest phonon polariton, at which the permittivity is −1, lies at 968 cm⁻¹, and most of its motion is that of lines of higher frequency than the one at 438 cm⁻¹."]}, "run_times": {"this_property": ["r²SCAN DFPT Γ-point phonons, permittivity and Born charges with their ground state (80 atoms, 3×3×3 k-mesh, further k-points of its own for the field's response): 9.0 min on 16 vCPUs (Intel Xeon)."]}}